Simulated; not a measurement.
{"formula": "Sc2MnIr3", "space_group": "P6_3/mmc", "property": "Mössbauer parameters", "of": {"nucleus": "193Ir"}, "method": {"name": "r²SCAN", "program": "dft", "known_error": "These runs use the DFT code's usual PAW data, as the ground state did."}, "notes": ["The hyperfine field rests on the calculated magnetic order, leaves out its orbital and dipolar parts, which can be as large, and isn't given as a value. It has hardly been tested at this nucleus, and may be several times off.", "Spin–orbit coupling is left out, which can move the gradients at and beside Ir. In our tests it moved some heavy elements' by next to nothing, and Bi's in Bi₂Se₃ by over half.", "The gradients are those of the magnetic state, whose order, uneven filling of the orbitals or slight distortion can give a site a gradient or an asymmetry that the structure's symmetry forbids.", "A range runs over a site's atoms, which the magnetic state makes differ.", "The remaining notes are on the crystal's structure and ground state.", "r²SCAN can give a metal moments that are too large, or that the real one lacks, and can choose the wrong order."], "caution": "The crystal's structure or ground state is in some doubt; see the notes after the results.", "structure": {"cell": {"a": 5.317, "c": 7.966}, "sites": [["Sc", "4f", "1/3", "2/3", 0.064], ["Mn", "2a", 0, 0, 0], ["Ir", "6h", 0.8295, 0.659, 0.25]], "relaxed_in": "r²SCAN", "starting_structure": "a calculated one from the Open Quantum Materials Database"}, "values": {"sites": {"Ir": {"isomer_shift_mm_per_s": {"from": 1.29, "to": 1.34}, "quadrupole_splitting_mm_per_s": {"from": -4.03, "to": -3.49}, "Vzz_1e21_V_per_m2": {"from": -24.5, "to": -21.5}, "asymmetry": {"from": 0.57, "to": 0.68}, "Vzz_axis": "at right angles to c", "contact_hyperfine_field_T": null}}}, "ground_state": {"method": "r²SCAN", "program": "dft", "energy_above_hull_meV_per_atom": 74, "magnetic_order": "antiferromagnetic"}, "notes_on_the_results": {"notes": ["The parameters are for atoms at rest. Velocities are for the γ ray of 73 keV. The splitting has the sign of eQVzz, for the ground level's tabulated quadrupole moment Q of +751 mb (Stone, IAEA, INDC(NDS)-0833, 2021).", "At Ir the calculation gives a contact hyperfine field of size 0.0 to 24.7 T.", "By Löwdin's projections in the DFT code, Ir's d orbitals hold 8.06 electrons, and dxy + dx²−y² − (dxz + dyz)/2 − dz² is +0.18, with z along the axis of Vzz. These counts move charge from anions to cations, so they compare only between sites with like neighbours, and to about 0.03 electron. A positive imbalance makes Vzz more positive, but uneven p orbitals, which aren't counted, often outweigh it.", "The isomer shift is against Ir metal, from the density at the nucleus by a straight line that is fitted to the measured shifts of 7 sites. So few sites make the known error itself unsure, and five of them are complex ions, which we calculated in salts of our own choice.", "The remaining notes are on the crystal's structure and ground state.", "A non-collinear magnetic order, of which none was calculated, is likely to be lower.", "In its magnetic order, a distortion shifts atoms by up to 0.02 Å, which is averaged out in the structure that is given."]}, "run_times": {"this_property": ["r²SCAN single point with electric field gradients (24 atoms, 480 k-points, spin-polarised): 6.9 min on 16 vCPUs (Intel Xeon).", "r²SCAN single point with electric field gradients on a coarser k-mesh as a check (24 atoms, 240 k-points, spin-polarised): 5.4 min on 16 vCPUs (Intel Xeon).", "r²SCAN single point (24 atoms, 400 k-points, spin-polarised): 2.9 min on 16 vCPUs (AMD EPYC).", "Together these used 4.1 vCPU-hours."]}}